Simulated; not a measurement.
{"formula": "YFeF6", "space_group": "C2/m", "property": "orbital make-up of the electronic states", "method": {"name": "r²SCAN+U+rVV10 (U = 2.5 eV on Fe), with Löwdin's projections of the states", "program": "our DFT code", "known_error": "In our tests on eleven compounds of Cr to Ni, VASP's U, which acts on other orbitals than our DFT code's, gave the d states 1 to 9 points more of the valence edge, in one made the lowest empty state another band's, and moved the d states' centre up by up to 0.4 eV and the anion's p down by up to 0.6 in the five where those were compared, while another choice of orbitals often changes a share by 10 to 60% of itself."}, "notes": ["Our DFT code projects the states on free atoms' orbitals, made orthogonal by Löwdin's method, and our own script averages over energy, so counts and shares are approximate.", "A shell's centre is the mean energy of the middle 80% of its filled states, over all its element's atoms, and its marks are the means around their 10% and 90% points. Its count includes its share of the bonds, so a formally empty shell has one too.", "What a shell has below the lowest energy that is counted, as in the 2s bands of N, O and F, is left out, so its count can be short.", "Energies are from the valence-band top, and states are counted down to −12 eV. A shell may have gaps between its marks, so its centre is a mean and needn't be a level. Weight in a distant band can pull a mark far out, and the centre too.", "The U lowers the filled states of the shell that it acts on and raises the empty ones, so these figures depend on its size.", "The shares of the highest filled and the lowest empty state are means over any states that are degenerate with them. Those within 0.3 eV can differ, since a flatter band nearby can outweigh that state.", "The rest of the states lies in shells that aren't named, such as most elements' outer s, or in no orbital, as between the atoms. Most metals' empty p shells aren't projected on, so their neighbours' counts and shares take in part of that weight.", "The d shell of Y is wide enough to take in part of the neighbours' states, so its weight in the filled states can be too high.", "The remaining notes are on the crystal's structure and ground state.", "In our tests on five chlorides and bromides, the gap in r²SCAN with a U was up to 1.5 eV too narrow. We have tested no fluoride, whose gap may be several eV too narrow.", "r²SCAN+U+rVV10 can choose the wrong magnetic order, or give one to a crystal that really has none."], "caution": "The crystal's structure or ground state is in some doubt; see the notes after the results.", "values": {"filled_shells": {"Y 4d": {"electrons_per_atom": 0.9, "centre_eV": -2.78, "lower_mark_eV": -4.3, "upper_mark_eV": -1.4}, "Fe 3d": {"electrons_per_atom": 5.5, "centre_eV": -4.99, "lower_mark_eV": -6.2, "upper_mark_eV": -1.1}, "F 2p": {"electrons_per_atom": 5.6, "centre_eV": -2.07, "lower_mark_eV": -3.8, "upper_mark_eV": -0.9}}, "shares_within_0.3_eV_of_the_valence_band_top_percent": {"F 2p": 74, "Fe 3d": 23, "Y 4d": 1, "the rest": 2}, "shares_within_0.3_eV_of_the_conduction_band_bottom_percent": {"Fe 3d": 92, "F 2p": 7, "Y 4d": 1}, "shares_of_the_highest_filled_state_percent": {"F 2p": 80, "Fe 3d": 19, "the rest": 1}, "shares_of_the_lowest_empty_state_percent": {"Fe 3d": 93, "F 2p": 6, "Y 4d": 1}}, "structure": {"cell": {"a": 5.307, "b": 7.851, "c": 5.104, "beta": 101.34}, "sites": [["Y", "2a", 0, 0, 0], ["Fe", "2d", 0, 0.5, 0.5], ["F", "4i", 0.2269, 0, 0.6941], ["F", "8j", 0.195, 0.3395, 0.7552]], "relaxed_in": "r²SCAN+U+rVV10 (U = 2.5 eV on Fe)", "starting_structure": "a calculated one from the Alexandria database"}, "ground_state": {"method": "r²SCAN+U+rVV10", "program": "our DFT code", "energy_above_hull_meV_per_atom": 133, "magnetic_order": "antiferromagnetic"}, "notes_on_the_results": {"notes": ["The remaining notes are on the crystal's structure and ground state.", "Another structure of this formula, one from Alexandria in space group Fm-3m, lies 39 meV per atom below the crystal."]}, "run_times": {"this_property": ["Our DFT code, r²SCAN+U+rVV10 single point with density of states (16 atoms, 108 k-points, 1,014-point k-mesh for the density of states, spin-polarised): 31 s on 16 vCPUs (AMD EPYC)."]}}